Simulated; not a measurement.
{"formula": "GdBiO3", "space_group": "Cm", "property": "infrared spectrum", "method": {"name": "r²SCAN, from the harmonic vibrations at Γ and the Born charges, with those charges from Berry phases, and with the electronic permittivity in HSE06", "program": "dft", "known_error": "In our tests of r²SCAN on 200 measured infrared and Raman lines of 41 crystals, half of the frequencies were within 1.6% and nine in ten within 7%, soft ones worst, but no intensity was compared with a measurement; none of those tests was on a magnet."}, "notes": ["By symmetry, the optical modes are 15A′ + 12A″, seen in both Raman and infrared spectra.", "Only a few kinds of bond are examined in naming a mode's motion, so it may also stretch others.", "The lines are at their harmonic, transverse frequencies. Stability away from Γ wasn't calculated. Intensities are areas, averaged over directions and for a mole of the formula as it's written. A relative one has the largest as 100. Brackets give the direction of the field that is absorbed. Only the main shares of the kinetic energy are given.", "r²SCAN can greatly overstate the polar distortion of a salt of Pb or Bi, and the frequencies and the static permittivity may then be well off.", "The values leave out spin–orbit coupling.", "The remaining notes are on the crystal's structure and ground state.", "With spin–orbit coupling a gap in r²SCAN is usually too narrow, so it needn't be nearer the real one than the gap without.", "r²SCAN can choose the wrong magnetic order, or give one to a crystal that really has none."], "caution": "Some of these results are doubtful; see the notes after them.", "structure": {"cell": {"a": 8.934, "b": 8.694, "c": 4.452, "beta": 89.48}, "sites": [["Gd", "4b", 0, 0.2441, 0], ["Bi", "2a", 0.1872, 0, 0.5162], ["Bi", "2a", 0.7133, 0, 0.64], ["O", "2a", 0.1074, 0, 0.9812], ["O", "2a", 0.4974, 0, 0.856], ["O", "4b", 0.0345, 0.1859, 0.4924], ["O", "4b", 0.2593, 0.3202, 0.9395]], "relaxed_in": "r²SCAN", "starting_structure": "a calculated one from the Alexandria database"}, "values": {"infrared_active_lines": 27, "strongest_line_cm-1": 353, "its_intensity_km_per_mol": 820, "total_intensity_km_per_mol": 4066, "highest_polar_longitudinal_frequency_cm-1": 632, "lines": [{"frequency_cm-1": 49, "symmetry": "A″ (∥ b)", "relative_intensity": 0, "raman_active": true, "kinetic_energy": "Bi 72%, Gd 20%"}, {"frequency_cm-1": 55, "symmetry": "A′ (⊥ b)", "relative_intensity": 1, "raman_active": true, "kinetic_energy": "Bi 81%"}, {"frequency_cm-1": 78, "symmetry": "A′ (⊥ b)", "relative_intensity": 3, "raman_active": true, "kinetic_energy": "Bi 89%"}, {"frequency_cm-1": 91, "symmetry": "A″ (∥ b)", "relative_intensity": 8, "raman_active": true, "kinetic_energy": "O 56%, Gd 22%, Bi 22%"}, {"frequency_cm-1": 110, "symmetry": "A″ (∥ b)", "relative_intensity": 1, "raman_active": true, "kinetic_energy": "Gd 88%"}, {"frequency_cm-1": 118, "symmetry": "A′ (⊥ b)", "relative_intensity": 0, "raman_active": true, "kinetic_energy": "Gd 50%, Bi 42%"}, {"frequency_cm-1": 140, "symmetry": "A′ (⊥ b)", "relative_intensity": 1, "raman_active": true, "kinetic_energy": "Gd 55%, Bi 41%"}, {"frequency_cm-1": 146, "symmetry": "A″ (∥ b)", "relative_intensity": 2, "raman_active": true, "kinetic_energy": "Gd 61%, Bi 22%, O 17%"}, {"frequency_cm-1": 154, "symmetry": "A′ (⊥ b)", "relative_intensity": 0, "raman_active": true, "kinetic_energy": "Gd 50%, O 41%"}, {"frequency_cm-1": 169, "symmetry": "A″ (∥ b)", "relative_intensity": 21, "raman_active": true, "kinetic_energy": "Gd 50%, O 42%"}, {"frequency_cm-1": 197, "symmetry": "A′ (⊥ b)", "relative_intensity": 7, "raman_active": true, "kinetic_energy": "O 85%"}, {"frequency_cm-1": 208, "symmetry": "A″ (∥ b)", "relative_intensity": 0, "raman_active": true, "kinetic_energy": "O 80%"}, {"frequency_cm-1": 219, "symmetry": "A′ (⊥ b)", "relative_intensity": 14, "raman_active": true, "kinetic_energy": "O 66%, Gd 23%"}, {"frequency_cm-1": 246, "symmetry": "A′ (⊥ b)", "relative_intensity": 64, "raman_active": true, "kinetic_energy": "O 89%"}, {"frequency_cm-1": 303, "symmetry": "A′ (⊥ b)", "relative_intensity": 30, "raman_active": true, "kinetic_energy": "O 96%", "motion": "stretches Bi–O"}, {"frequency_cm-1": 353, "symmetry": "A′ (⊥ b)", "relative_intensity": 100, "raman_active": true, "kinetic_energy": "O 92%", "motion": "stretches Gd–O"}, {"frequency_cm-1": 379, "symmetry": "A″ (∥ b)", "relative_intensity": 77, "raman_active": true, "kinetic_energy": "O 92%", "motion": "stretches Gd–O"}, {"frequency_cm-1": 390, "symmetry": "A′ (⊥ b)", "relative_intensity": 29, "raman_active": true, "kinetic_energy": "O 96%", "motion": "stretches Gd–O"}, {"frequency_cm-1": 391, "symmetry": "A″ (∥ b)", "relative_intensity": 31, "raman_active": true, "kinetic_energy": "O 96%", "motion": "stretches Gd–O"}, {"frequency_cm-1": 425, "symmetry": "A′ (⊥ b)", "relative_intensity": 38, "raman_active": true, "kinetic_energy": "O 95%", "motion": "stretches Bi–O"}, {"frequency_cm-1": 434, "symmetry": "A″ (∥ b)", "relative_intensity": 8, "raman_active": true, "kinetic_energy": "O 97%", "motion": "stretches Gd–O"}, {"frequency_cm-1": 469, "symmetry": "A″ (∥ b)", "relative_intensity": 12, "raman_active": true, "kinetic_energy": "O 97%", "motion": "stretches Gd–O"}, {"frequency_cm-1": 475, "symmetry": "A″ (∥ b)", "relative_intensity": 4, "raman_active": true, "kinetic_energy": "O 94%", "motion": "stretches Bi–O"}, {"frequency_cm-1": 481, "symmetry": "A′ (⊥ b)", "relative_intensity": 6, "raman_active": true, "kinetic_energy": "O 99%", "motion": "stretches Gd–O and Bi–O"}, {"frequency_cm-1": 525, "symmetry": "A′ (⊥ b)", "relative_intensity": 6, "raman_active": true, "kinetic_energy": "O 96%", "motion": "stretches Bi–O"}, {"frequency_cm-1": 572, "symmetry": "A′ (⊥ b)", "relative_intensity": 23, "raman_active": true, "kinetic_energy": "O 96%", "motion": "stretches Bi–O"}, {"frequency_cm-1": 585, "symmetry": "A″ (∥ b)", "relative_intensity": 6, "raman_active": true, "kinetic_energy": "O 99%", "motion": "stretches Gd–O"}]}, "ground_state": {"method": "r²SCAN", "program": "dft", "energy_above_hull_meV_per_atom": 72, "magnetic_order": "antiferromagnetic"}, "notes_on_the_results": {"notes": ["The field's k-mesh was a little too coarse. So HSE06's response is corrected by half of the change that PBEsol shows from that mesh to a converged one, since HSE06's electronic permittivity changed by about that share in our tests. Uncorrected, the mean electronic permittivity is 4.05. In our tests HSE06's electronic permittivity was 5% below the measured one in MnO, and 7 to 25% below PBEsol+U's in four oxides.", "The Born charges, as means over directions and each element's atoms, are 3.94 for Gd, 3.33 for Bi and −2.43 for O. A line's dipole needn't follow from the mean Born charges, since their principal values run from 2.51 to 4.75 for Bi and from −3.85 to −1.28 for O.", "The remaining notes are on the crystal's structure and ground state.", "Without spin–orbit coupling, a wide gap in r²SCAN of an oxide of Bi is typically within about 10% of the measured edge of absorption."]}, "run_times": {"this_property": ["r²SCAN finite-difference Γ-point phonons with their ground state (20 atoms, 30 k-points, spin-polarised): 25 min on 16 vCPUs (AMD EPYC).", "r²SCAN single point with Berry-phase polarisation, 35 runs (20 atoms, 48 k-points, spin-polarised): 68 s to 2.7 min each on 16 vCPUs (AMD EPYC), summing to 75 min.", "HSE06 single point (20 atoms, 8 k-points, spin-polarised): 38 s on 16 vCPUs (AMD EPYC).", "HSE06 DFPT permittivity and Born charges with their ground state (20 atoms, 8 k-points, spin-polarised): 25 min on 16 vCPUs (AMD EPYC).", "PBEsol single point (20 atoms, 30 k-points, spin-polarised): 23 s on 4 vCPUs (AMD EPYC).", "PBEsol single point (20 atoms, 108 k-points, spin-polarised): 19 s on 16 vCPUs (AMD EPYC).", "PBEsol single point with band energies, 3 runs (20 atoms, 108 k-points, spin-polarised): from 29 s (bands at 23 k-points) to 48 s (bands at 77 k-points) on 16 vCPUs (AMD EPYC), summing to 2.1 min.", "PBEsol DFPT permittivity and Born charges with their ground state, 2 runs (20 atoms, spin-polarised): 71 s (8 k-points) and 3.5 min (30 k-points, 48-point k-mesh for the field's response in a reduced basis) on 16 vCPUs (AMD EPYC).", "Together these used 36 vCPU-hours."]}}